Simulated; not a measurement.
{"formula": "BaCdSbI", "space_group": "R-3m", "property": "band gap", "method": {"name": "HSE06, without phonons or spin–orbit coupling, but for the values that name the coupling", "program": "dft", "known_error": "In our tests on 27 semiconductors to which it gave under 1 eV, HSE06 missed the measured gap by 0.2 eV on average."}, "notes": ["The change that spin–orbit coupling makes to the gap is from HSE06 made self-consistent with it.", "In our tests on 16 gaps under 4 eV, HSE06 with the coupling was 0.2 eV narrower than measured on average, and it can be 1 eV narrower in an ionic crystal.", "Coordinates of k are in the reciprocal axes of the conventional cell.", "The remaining notes are on the crystal's structure and ground state.", "The ground state's two gaps alone don't show whether spin–orbit coupling has inverted the bands."], "values": {"band_gap_eV": 0.74, "gap_type": "direct", "valence_top_at": "Γ", "conduction_bottom_at": "Γ", "least_direct_gap_eV": 0.74, "band_gap_with_spin_orbit_eV": 0.52, "least_direct_gap_with_spin_orbit_eV": 0.52}, "structure": {"cell": {"a": 4.847, "c": 45.578}, "sites": [["Ba", "6c", 0, 0, 0.0883], ["Cd", "6c", 0, 0, 0.3099], ["Sb", "6c", 0, 0, 0.375], ["I", "6c", 0, 0, 0.2025]], "relaxed_in": "r²SCAN+rVV10", "starting_structure": "a calculated one from the Alexandria database"}, "ground_state": {"method": "r²SCAN+rVV10", "program": "dft", "energy_above_hull_meV_per_atom": 51, "band_gap_eV": 0.45, "band_gap_with_spin_orbit_eV": 0.26, "magnetic_order": "none"}, "notes_on_the_results": {"notes": ["The conduction bands are as low at the zone-boundary point k = (0, 0, 1.5), to within 0.01 eV."]}, "run_times": {"this_property": ["HSE06 single point with band energies, 3 runs (8 atoms, bands at 1 k-point): from 19 s (25 k-points) to 32 s (49 k-points) on 16 vCPUs (Intel Xeon), summing to 81 s.", "HSE06+SOC single point with band energies, 2 runs (8 atoms, 49 k-points): 2.5 min (bands at 1 k-point) and 6.3 min (bands at 3 k-points) on 32 vCPUs (Intel Xeon).", "Together these used 5.1 vCPU-hours."]}}